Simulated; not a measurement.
{"compound": "Al(C5H6ClO2)3", "formula": "C15H18AlCl3O6", "g_per_mol": 427.6, "ligands_with_charges_guessed_from_their_bond_lengths": {"C5H6ClO2": "CC(=O)C(Cl)=C(C)[O-], bound by 2 O"}, "crystal": "The start is a measured structure (at 293 K, Perdih, 2012, doi:10.1107/S1600536812023203; COD 2235088). As it's used here, it's in C2/c and is made of molecules, with 2 C15H18AlCl3O6 in a primitive cell.", "method": "Plane-wave PAW DFT in VASP 6.6.1, at 520 eV, without spin–orbit coupling. rev-vdW-DF2 relaxed the crystal, with its cell and in its starting symmetry unless a mode at Γ proved clearly unstable, and the free molecule. r²SCAN-D4, r²SCAN+rVV10 and, in all but the dearest crystals, PBE0-D4 are single points on those structures. The compound is taken to stay this crystal and to evaporate whole: melting, other crystal forms, the loss of a ligand and decomposition weren't calculated, so a value doesn't show that it can be sublimed. Each molecule is in a cube that keeps it over 9 Å from its images, with a dipole correction. The crystal's k-mesh is 2×2×1 for its energies, in a primitive cell of 8.0×8.0×15.3 Å. PBE0's exact exchange is cut off at 7 Å in both phases. No larger or smaller molecule was tried in the vapour. Its vibrations weren't calculated, so it has no vapour pressure, and the crystal's stability is untested.", "known_errors": ["In a check against measurements, rev-vdW-DF2 met our marks for enthalpies and temperatures, but missed our mark for changes between like compounds. They're mostly halides, carbonyls, cyclopentadienyls and β-diketonates, with no amide or alkoxide. Some vibrations, single points and gases' shapes were redone after its first scores.", "On 69 measured crystals the enthalpy's mean error was 13% in rev-vdW-DF2, 13% in r²SCAN-D4, 19% in r²SCAN+rVV10 and 11% in PBE0-D4, with biases of +8%, +3%, +17% and +3%. Part of that is the measurements', as two of one compound differ by 13% on average, in the 39 that have several. In rev-vdW-DF2 the change between 92 like pairs was off by 14 kJ/mol (81% of its mean size), with the right sign in 40 of the 53 changes of 10 kJ/mol or more.", "On 29, the kelvins at which a measured pressure is reached were off by 8%, 12%, 8% and 12%, in that order of methods, and the pressures by a mean 1.0, 1.6, 1.0 and 1.7 powers of ten. For the 16 metal-organics, hypothetical packings included, log10 of the calculated pressure over the measured one averaged +1.2, +1.9, +0.1 and +2.4, and 9 M(acac)3's entropies of sublimation were 12 to 20% too high, which r²SCAN+rVV10's high enthalpies offset.", "Hypothetical packings were off by 24% in 25 enthalpies and 15% in 6 temperatures, in rev-vdW-DF2. The worst temperature, ZrBr4's, was off by -44%.", "A second DFT program, our DFT code, repeated 44 early crystals' static energies on the same structures. It differed by a mean 1.5% in r²SCAN+rVV10, but was always lower in rev-vdW-DF2: by 4 to 7% for compounds with carbon, and by up to 18% for halides.", "In small crystals, 680 eV (six tested) or finer grids (five) moved the static energies by 0.6% at most. Another 3 Å on the least vacuum and the mesh's least repeat (eleven) moved them by up to 0.3%, or 2% in SbI3. A larger cell for the vibrations moved six crystals' entropies by up to 1.6%, and their lowest optical modes by up to 7%, but in 39 whose first cell had forces of over 0.04 eV/Å it moved the entropy by up to 6%, and in 17 of those a low mode by 10 to 58%. ", "For a random 30 early molecules of over 35 atoms, a longer search of the gas's shapes, from another seed, gained at most 0.6 kJ/mol (0.3% of the static energy). "], "spin": {"net_unpaired_electrons": "0", "about": "No other spin of the crystal's own molecule was calculated."}, "sublimation": [{"change": "Al(C5H6ClO2)3, crystal → Al(C5H6ClO2)3, gas", "static_energy_kJ_per_mol": {"rev-vdW-DF2": 150.8, "r²SCAN-D4": 135.9, "r²SCAN+rVV10": 156.4, "PBE0-D4": 131.5, "range": "24.9 kJ/mol, 17% of their mean size"}, "enthalpy_at_298_K_kJ_per_mol_guessed_as_2RT_less": {"rev-vdW-DF2": 145.8, "r²SCAN-D4": 131.0, "r²SCAN+rVV10": 151.5, "PBE0-D4": 126.5, "range": "25.0 kJ/mol, 18% of their mean size"}}], "parts_of_the_first_static_energy_kJ_per_mol": {"parting_the_rigid_molecules_in_rev-vdW-DF2": 155.0, "their_relaxing_in_the_gas_in_rev-vdW-DF2": -4.2, "the_D4_term_of_r²SCAN-D4": 89.7, "the_D4_term_of_PBE0-D4": 154.7}, "in_rev-vdW-DF2": {"mean_bonds_Å": {"measured": {"Al–O": 1.876}, "relaxed_crystal": {"Al–O": 1.892}, "gas": {"Al–O": 1.889}}, "crystal": {"density_g_per_cm3": 1.565, "short_contacts_between_molecules_Å": {"H···H": 2.14, "C···H": 2.76, "C···C": 3.42}, "space_group": "C2/c", "hall_symbol": "-C 2yc", "cell_Å_and_degrees": [12.623, 9.83, 15.276, 90.0, 106.805, 90.0], "fractional_sites": "Cl 0.3608 0.3955 0.4519; Cl 0.0000 0.1328 0.7500; Al 0.0000 0.6443 0.7500; O 0.8916 0.7791 0.7043; O 0.0362 0.6433 0.6378; O 0.8906 0.5089 0.7090; C 0.9108 0.8094 0.5561; C 0.0000 0.3111 0.7500; C 0.8609 0.8377 0.6259; C 0.9967 0.7143 0.5648; C 0.8977 0.3785 0.7141; C 0.2688 0.4389 0.6100; C 0.0449 0.6902 0.4872; C 0.7918 0.3009 0.6787; H 0.1970 0.4025 0.5549; H 0.2942 0.5359 0.5863; H 0.2451 0.4557 0.6728; H 0.0665 0.7875 0.4609; H 0.9838 0.6405 0.4294; H 0.1178 0.6243 0.5102; H 0.7215 0.3715 0.6648; H 0.7820 0.2223 0.7270; H 0.7908 0.2484 0.6146"}, "gas": {"Al(C5H6ClO2)3": {"search": "The learned potential OrbMol-v2 relaxed 16 shaken starts, with any groups turned, and no other isomer tried. DFT relaxed the shape that it has in the crystal's start, and the potential's lowest. They ended within 0.3 kJ/mol.", "ligand_atoms_at_bonding_distance": "Al has 6 O", "dipole_D": 0.2, "structure_Å": "Cl -0.825 -4.252 -2.372; Cl 4.202 1.017 2.796; Cl -3.748 3.145 -0.671; Al 0.107 0.026 0.071; O 1.119 -1.098 -1.061; O -1.272 -1.268 0.147; O 0.899 -0.745 1.599; O 1.475 1.319 -0.019; O -0.702 0.790 -1.460; O -0.923 1.146 1.191; C -0.472 -2.794 -1.468; C 2.772 0.671 1.845; C -2.359 2.109 -0.416; C 0.782 -2.178 -1.667; C -1.442 -2.331 -0.553; C 1.965 -0.419 2.234; C 2.498 1.499 0.736; C -1.721 1.565 -1.551; C -1.920 1.902 0.909; C 1.795 -2.769 -2.603; C -2.730 -3.074 -0.347; C 2.322 -1.259 3.425; C 3.401 2.645 0.382; C -2.206 1.879 -2.937; C -2.604 2.573 2.065; H 1.395 -2.805 -3.629; H 2.031 -3.807 -2.324; H 2.702 -2.155 -2.579; H -2.538 -4.114 -0.039; H -3.300 -3.129 -1.287; H -3.320 -2.558 0.419; H 2.370 -0.642 4.336; H 3.319 -1.710 3.301; H 1.567 -2.045 3.545; H 3.003 3.151 -0.504; H 4.423 2.287 0.184; H 3.477 3.355 1.221; H -2.204 2.966 -3.116; H -3.246 1.544 -3.068; H -1.556 1.378 -3.663; H -2.084 2.305 2.991; H -3.658 2.257 2.124; H -2.614 3.666 1.937"}}}, "run_times": ["r²SCAN single point on a molecule, to choose its spin, in VASP (43 atoms): 67 s on 16 vCPUs (AMD EPYC).", "rev-vdW-DF2 relaxation of a crystal and its cell in VASP (86 atoms): 476 s on 16 vCPUs (AMD EPYC).", "single points on a crystal, up to r²SCAN+rVV10, in VASP (86 atoms): 328 s on 16 vCPUs (AMD EPYC).", "single points on a crystal, up to PBE0, in VASP (86 atoms): 1,762 s on 16 vCPUs (AMD EPYC).", "rev-vdW-DF2 single point on a molecule in its crystal's shape, in VASP (43 atoms): 187 s on 16 vCPUs (AMD EPYC).", "a search of a molecule's shapes, with the learned potential OrbMol-v2 (43 atoms): 90 s on 8 vCPUs (AMD EPYC).", "rev-vdW-DF2 relaxation of a molecule in VASP, 2 runs (43 atoms): 894 to 1,175 s each on 16 vCPUs (AMD EPYC).", "single points on a molecule, up to r²SCAN+rVV10, in VASP (43 atoms): 518 s on 16 vCPUs (AMD EPYC).", "single points on a molecule, up to PBE0, in VASP (43 atoms): 1,042 s on 16 vCPUs (AMD EPYC)."]}